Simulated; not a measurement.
{"formula": "HgCd2Se3", "space_group": "Cc", "property": "lattice thermal conductivity", "of": {"temperature_K": 600}, "method": {"name": "the phonons' Boltzmann equation with three-phonon, four-phonon and isotope scattering, and wave-like tunnelling between branches, on forces from r²SCAN+rVV10", "program": "The DFT code, phono3py 4.13 and FourPhonon 1.3, with our own scripts for the force constants", "known_error": "In our tests near 300 K, some in PBEsol, crystals that were too anharmonic for this method or had imaginary modes came out at 0.3 to 4 times the measured value."}, "notes": ["Hg and Cd are ordered here on sites with like surroundings, over which a real sample may mix them at random. The conductivity is the ordered model's. Scattering by disorder is left out, so the disordered alloy's may be several times lower, above all where it mixes unlike masses.", "An element's sites are numbered in the order in which the structure lists them.", "Wavevectors q are in the reciprocal axes of the conventional cell. After ≡ comes the shortest equivalent one.", "The values leave out spin–orbit coupling.", "The remaining notes are on the crystal's structure and ground state.", "With spin–orbit coupling a gap in r²SCAN+rVV10 is usually too narrow, so it needn't be nearer the real one than the gap without."], "caution": "Some of these results are doubtful; see the notes after them.", "values": {"conductivity_W_per_m_K": null}, "structure": {"cell": {"a": 7.488, "b": 12.97, "c": 7.495, "beta": 109.52}, "sites": [["Hg", "4a", 0, 0.0839, 0], ["Cd", "4a", 0.0005, 0.25, 0.5007], ["Cd", "4a", 0.4986, 0.083, 0.5007], ["Se", "4a", 0.3732, 0.4159, 0.1234], ["Se", "4a", 0.3744, 0.2486, 0.627], ["Se", "4a", 0.3773, 0.0836, 0.127]], "relaxed_in": "r²SCAN+rVV10", "starting_structure": "a calculated one from the Alexandria database"}, "ground_state": {"method": "r²SCAN+rVV10", "program": "dft", "energy_above_hull_meV_per_atom": 12, "magnetic_order": "none"}, "notes_on_the_results": {"notes": ["The conductivity isn't settled, since in displacements as large as thermal motion's at 600 K the cubic forces are 36.1% of the harmonic ones, and we trust force constants of the lattice at rest only up to 30%. The fitted force constants give no imaginary phonon.", "Its phonons' widths are on average 13.0% of their frequencies, where we trust this perturbation theory only up to 8%. Without four-phonon scattering, whose calculated rates are unsure once they are so high, the mean width would be 4.2%. The solution itself came to 0.39 W/(m K), as a mean over directions. That and the figures below may be far off, and count as no values. In our tests, crystals that were too anharmonic mostly came out at 0.4 to 0.9 times their measured conductivities, but CuI at 4 times. The force constants were fitted to the forces in 142 randomly displaced supercells, with Born charges found by perturbation theory with r²SCAN.", "By direction, the solution came to 0.39 W/(m K) along a, 0.36 along b and 0.41 along c.", "The heat capacity is 1.44 MJ/(m³ K). In displacements as large as classical thermal motion's, the cubic forces are 36% of the harmonic ones. The strongest bonds set that figure, which says little of a loosely held atom. Over all the modes, most of which carry little heat, the phonons' widths are on average 13.0% of their frequencies, and would be 4.2% without four-phonon scattering. Four-phonon collisions make 43% of the scattering of those that carry the heat.", "Half of the heat is carried by phonons below 30 cm⁻¹, and nine tenths below 90, in a spectrum that reaches 198 and whose widest gap runs from 126 to 149. Half is carried by free paths of over 3.0 nm, in modes that hold 1.0% of the heat capacity. Half is carried by phonons that are faster than 1.4 km/s, and half by those that live longer than 1.8 ps. These medians follow whichever modes still carry the heat, so more scattering can raise them.", "By frequency, in steps of 20 cm⁻¹ from zero, the shares of the heat are 46, 12, 11, 16, 10 and 4%, with 2% above 120. By branch, counted from the lowest at each wavevector, the first 6 carry 25, 21, 2, 1, 1 and 1%, and the other 30 together 49%.", "These are the 8 modes with the largest shares of the heat on this mesh of 810 wavevectors, each with its number of equivalent wavevectors, its frequency, speed and lifetime, and their joint share: branch 2 at q = (0, 1/5, 0), ×2, 10 cm⁻¹, 1.9 km/s, 40 ps, 3.7%; branch 2 at q = (0, 1/5, 1/9), ×4, 13 cm⁻¹, 1.8 km/s, 19 ps, 2.6%; branch 1 at q = (1/9, 1/5, 0), ×4, 9 cm⁻¹, 1.4 km/s, 28 ps, 2.5%; branch 1 at q = (0, 1/5, 1/9), ×4, 9 cm⁻¹, 1.4 km/s, 28 ps, 2.4%; branch 1 at q = (1/9, 1/5, −1/9), ×4, 10 cm⁻¹, 1.5 km/s, 25 ps, 2.3%; branch 2 at q = (0, 0, 1/9), ×2, 6 cm⁻¹, 1.2 km/s, 55 ps, 2.1%; branch 1 at q = (0, 0, 1/9), ×2, 6 cm⁻¹, 1.3 km/s, 48 ps, 2.1%; branch 2 at q = (1/9, 1/5, −1/9), ×4, 11 cm⁻¹, 1.5 km/s, 22 ps, 2.1%. The modes nearest Γ also stand for the longer waves that the mesh misses, so their shares, and those of the lowest frequencies, depend on the mesh. The four-phonon rates are sampled at random, so the lifetime and share of a mode that is scattered mostly that way can be far off.", "It would be 105% higher without four-phonon scattering, the same with one isotope of each element, and 1% lower by relaxation times, which treat every collision as resisting the flow. The rise without four-phonon scattering is more than those collisions' share suggests, partly since it rests on modes with little other scattering, which are sampled coarsely. Tunnelling between modes gives 43% of it, or 0.17 W/(m K), which is left out of the shares of the heat above. Our own correction for the longest sound waves, which phono3py's mesh samples poorly, gives 7% of the conductivity. In grains of 100 nm, whose walls scatter every phonon, it is 0.36 W/(m K), or 92% as much. That includes 0.17 W/(m K) of tunnelling, which was calculated again with the walls' scattering added to the modes' widths. Of the heat in those grains, tunnelling aside, half is carried below 39 cm⁻¹ and nine tenths below 94, and the lowest three branches carry 40%. With tunnelling, the conductivity within such a grain is 0.36 W/(m K) along a, 0.33 along b and 0.38 along c. Tunnelling isn't calculated again for the mean values without four-phonon scattering and with one isotope of each element, but is held at 0.17 W/(m K).", "By the fitted force constants, the lowest optical mode at Γ is 21 cm⁻¹, moving the atoms mostly along a, with 67% of its kinetic energy on Hg, 20% on Se (13% on Se3) and 13% on Cd; and the lowest mode of the waves that double the cell, at the zone-boundary point q = (1, 0, 0) ≡ (0, 1, 0), is 19 cm⁻¹, with 71% of its kinetic energy on Hg and 21% on Se (16% on Se1). Under 40 cm⁻¹ the fit can be off by tens of cm⁻¹, and can hide a weak instability. A mode can be low because its atoms are heavy, so these shares needn't show which atom is held most loosely.", "At 600 K its phonons are strongly damped. Heat then also shifts their frequencies, which is left out, and can change the value by a third or more. This cell is nearly made up of copies of a smaller one, whose branches it folds together, so tunnelling's share isn't settled. In our test, on structures that a learned potential relaxed and with its forces, practically pure MgO, Si and AlN in cells of 16 to 64 atoms got 11 to 25% less conductivity than in their own cells, and up to 22% of it counted as tunnelling, against under 1%.", "A separate calculation of its harmonic spectrum, by frozen waves, found no imaginary mode at its own wavevectors.", "The remaining notes are on the crystal's structure and ground state.", "In r²SCAN+rVV10, a gap as narrow as this crystal's is often half the real one, or less."]}, "run_times": {"this_property": ["Drawing of randomly displaced supercells: 2 s on 4 vCPUs (AMD EPYC).", "r²SCAN+rVV10 single point, 146 runs: from 24 s (36 atoms, 16 k-points) to 2.0 min (60 atoms, 18 k-points) on 16 vCPUs, summing to 2.5 h.", "r²SCAN DFPT permittivity and Born charges with their ground state (12 atoms, 5×5×5 k-mesh, further k-points of its own for the field's response): 3.6 min on 16 vCPUs (AMD EPYC).", "phono3py and FourPhonon, phonon Boltzmann transport with three-phonon scattering and randomly sampled four-phonon processes, after a fit of force constants to given forces (12 atoms, 810 three-phonon q-points): 9.1 min on 16 vCPUs (AMD EPYC).", "Together these used 44 vCPU-hours."]}}